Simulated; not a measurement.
{"formula": "K2Zr(NH2)6", "space_group": "R-3c", "property": "phonon spectrum", "method": {"name": "harmonic phonons by finite displacements in r²SCAN", "program": "The DFT code for the forces and phonopy 4.13 for the interpolation, with our own scripts for the force constants and sums", "known_error": "In our tests of r²SCAN on insulators without moments, the highest optical frequency at Γ, without any longitudinal shift, was typically 1.3% from the measured one (91 crystals) and the entropy at 298 K 1.2% (62), with nine in ten within about 6 and 4%, but one soft polar mode was 30% too low."}, "notes": ["The force constants are from frozen waves at 4 distinct wavevectors, on a superlattice that is at least 13 Å across.", "The LO–TO splitting is from Born charges and ε∞ found by perturbation theory with r²SCAN.", "The optical frequencies at Γ are without the shift of the longitudinal modes.", "The sums over the modes are given whether or not the crystal survives to each temperature, and leave out anharmonicity and thermal expansion.", "An instability between the calculated wavevectors could be missed, as could a weak one to a uniform strain.", "The Debye temperature is that of a Debye spectrum with the same mean frequency, and can lie far from the usual one, which rests on the sound waves.", "The dispersion's lines are in the reciprocal axes of the conventional cell, and run from Γ up to the wave that doubles the primitive cell. A point with * is interpolated, which is least sure for the lowest branches, and can make a real mode imaginary. At ζ = 0 the longitudinal modes have their shift for that direction. Only the lowest and the highest modes are listed, and … stands for the rest.", "Wavevectors q are in the reciprocal axes of the conventional cell.", "The remaining notes are on the crystal's structure and ground state.", "The gap in r²SCAN is typically 20 to 30% too narrow, by our tests."], "values": {"has_imaginary_modes": false, "highest_frequency_cm-1": 3520, "optical_frequencies_at_gamma_cm-1": [56, 56, 58, 58, 61, 65, 65, 70, 70, 90, 92, 92, 100, 100, 102, 104, 104, 104, 110, 110, 128, 154, 154, 171, 171, 200, 214, 222, 235, 239, 239, 242, 242, 251, 251, 254, 259, 259, 259, 411, 411, 417, 419, 419, 432, 432, 436, 436, 448, 480, 480, 483, 497, 497, 513, 531, 541, 541, 549, 549, 549, 550, 550, 552, 561, 568, 568, 582, 582, 595, 600, 600, 610, 617, 648, 668, 668, 671, 671, 691, 697, 697, 716, 716, 744, 783, 848, 1530, 1530, 1540, 1540, 1552, 1552, 1559, 1560, 1560, 1583, 1599, 1624, 3428, 3430, 3430, 3430, 3432, 3432, 3433, 3435, 3435, 3435, 3437, 3437, 3513, 3513, 3513, 3513, 3514, 3514, 3516, 3516, 3517, 3519, 3519, 3519], "highest_longitudinal_frequency_at_gamma_cm-1": 3520, "frequencies_at_zone_boundary_cm-1": {"q = (0, 0, 3/2)": [33, 33, 33, 33, 56, 56, 67, 67, 67, 67, 72, 72, 97, 97, 97, 97, 98, 98, 108, 108, 108, 108, 145, 145, 160, 160, 160, 160, 213, 213, 239, 239, 242, 242, 242, 242, 255, 255, 255, 255, 258, 258, 415, 415, 415, 415, 434, 434, 434, 434, 444, 444, 489, 489, 489, 489, 519, 519, 541, 541, 541, 541, 548, 548, 555, 555, 565, 565, 565, 565, 588, 588, 588, 588, 614, 614, 653, 653, 669, 669, 669, 669, 707, 707, 707, 707, 708, 708, 824, 824, 1534, 1534, 1534, 1534, 1557, 1557, 1557, 1557, 1568, 1568, 1615, 1615, 3429, 3429, 3430, 3430, 3430, 3430, 3435, 3435, 3436, 3436, 3436, 3436, 3513, 3513, 3514, 3514, 3514, 3514, 3517, 3517, 3517, 3517, 3519, 3519], "q = (1/2, 0, 1/2)": [37, 37, 56, 56, 64, 64, 72, 72, 83, 83, 88, 88, 91, 91, 95, 95, 106, 106, 118, 118, 123, 123, 142, 142, 149, 149, 166, 166, 202, 202, 215, 215, 244, 244, 246, 246, 253, 253, 257, 257, 259, 259, 415, 415, 418, 418, 431, 431, 437, 437, 463, 463, 480, 480, 486, 486, 503, 503, 516, 516, 540, 540, 546, 546, 556, 556, 557, 557, 583, 583, 592, 592, 603, 603, 612, 612, 616, 616, 666, 666, 677, 677, 697, 697, 701, 701, 732, 732, 767, 767, 1533, 1533, 1537, 1537, 1553, 1553, 1562, 1562, 1575, 1575, 1610, 1610, 3429, 3429, 3431, 3431, 3431, 3431, 3433, 3433, 3436, 3436, 3439, 3439, 3513, 3513, 3514, 3514, 3514, 3514, 3515, 3515, 3516, 3516, 3518, 3518], "q = (0, 1/2, 1)": [42, 44, 55, 58, 59, 60, 69, 72, 79, 80, 83, 84, 86, 92, 97, 108, 110, 113, 116, 116, 119, 121, 127, 140, 144, 160, 163, 168, 202, 204, 217, 219, 241, 242, 242, 248, 253, 256, 256, 256, 261, 263, 405, 415, 417, 426, 427, 431, 439, 443, 462, 463, 477, 478, 483, 486, 506, 513, 513, 516, 531, 538, 552, 555, 556, 556, 561, 564, 566, 587, 587, 593, 594, 603, 611, 616, 617, 624, 660, 672, 676, 677, 687, 697, 702, 705, 735, 741, 752, 774, 1528, 1535, 1542, 1545, 1546, 1552, 1553, 1566, 1574, 1579, 1608, 1610, 3429, 3429, 3431, 3431, 3431, 3432, 3433, 3433, 3435, 3436, 3437, 3441, 3513, 3513, 3514, 3514, 3514, 3514, 3514, 3515, 3515, 3516, 3517, 3520]}, "dispersion_cm-1": {"(ζ, 0, 0)": {"ζ = 0": [0, 0, 0, 56, 58, 58, 60, 61, 65, 65, 70, 70, 90, 93, 93, 100, 102, 104, 104, 104, 104, 110, "…", 3516, 3517, 3519, 3519, 3520], "ζ = 3/4*": [32, 43, 52, 53, 56, 63, 65, 68, 69, 78, 80, 81, 86, 94, 98, "…", 3517, 3517, 3517, 3517, 3519], "ζ = 3/2": [43, 44, 55, 58, 59, 60, 69, 72, 79, 80, 83, 84, 86, 92, 97, "…", 3515, 3515, 3516, 3517, 3520]}, "(ζ, ζ, 0)": {"ζ = 0": [0, 0, 0, 56, 58, 58, 60, 61, 65, 65, 70, 70, 90, 93, 93, 100, 102, 104, 104, 104, 104, 110, "…", 3516, 3517, 3519, 3519, 3520], "ζ = 1/3*": [48, 49, 59, 61, 67, 68, 68, 69, 77, 78, 83, 85, 92, 92, 103, "…", 3515, 3516, 3516, 3517, 3517], "ζ = 1/2": [43, 44, 55, 58, 59, 60, 69, 72, 79, 80, 83, 84, 86, 92, 97, "…", 3515, 3515, 3516, 3517, 3520]}, "(0, 0, ζ)": {"ζ = 0": [0, 0, 0, 56, 56, 58, 58, 61, 65, 70, 70, 90, 93, 93, 99, 100, 100, 104, 104, 104, 110, 110, 128, 154, 154, "…", 3514, 3514, 3516, 3516, 3519, 3519, 3519, 3519], "ζ = 3/4*": [17, 17, 33, 47, 47, 62, 62, 64, 64, 70, 70, 84, 94, 94, 98, 99, 99, 102, 105, 105, 110, 110, 133, "…", 3514, 3514, 3517, 3517, 3518, 3518, 3519, 3519], "ζ = 3/2": [33, 33, 33, 33, 56, 56, 67, 67, 67, 67, 72, 72, 97, 97, 97, 97, 98, 98, 108, 108, 108, 108, 145, 145, 160, 160, 160, 160, 213, 213, 239, 239, 242, 242, 242, 242, 255, 255, 255, 255, 258, 258, 415, 415, 415, 415, "…", 3436, 3436, 3436, 3436, 3513, 3513, 3514, 3514, 3514, 3514, 3517, 3517, 3517, 3517, 3519, 3519]}}, "density_of_states": {"bin_width_cm-1": 200, "percent_of_modes": [22, 11, 24, 13, 0, 0, 0, 8, 2, 0, 0, 0, 0, 0, 0, 0, 0, 19]}, "mean_frequency_cm-1": 1075, "mean_frequency_by_element_cm-1": {"K": 93, "Zr": 197, "N": 445, "H": 1627}, "debye_temperature_of_the_mean_frequency_K": 2062, "widest_gap_cm-1": 1804, "branch_groups": [{"branches": 28, "range_cm-1": [0, 171], "kinetic_energy_percent": {"N": 42, "K": 41, "Zr": 13}}, {"branches": 14, "range_cm-1": [200, 267], "kinetic_energy_percent": {"N": 76, "H": 14}}, {"branches": 10, "range_cm-1": [405, 468], "kinetic_energy_percent": {"N": 69, "H": 22}}, {"branches": 38, "range_cm-1": [475, 849], "kinetic_energy_percent": {"H": 87, "N": 11}}, {"branches": 10, "range_cm-1": [1528, 1583], "kinetic_energy_percent": {"H": 91}}, {"branches": 2, "range_cm-1": [1599, 1624], "kinetic_energy_percent": {"H": 92}}, {"branches": 12, "range_cm-1": [3428, 3441], "kinetic_energy_percent": {"H": 96}}, {"branches": 12, "range_cm-1": [3513, 3520], "kinetic_energy_percent": {"H": 92}}], "zero_point_energy_meV_per_atom": 199.9, "vibrational_free_energy_meV_per_atom": {"50 K": 200, "100 K": 198, "200 K": 190, "298 K": 176, "600 K": 110, "1000 K": -19}, "vibrational_entropy_J_per_K_mol_atoms": {"50 K": 1.9, "100 K": 5.0, "200 K": 10.6, "298 K": 15.4, "600 K": 26.1, "1000 K": 35.6}, "isochoric_heat_capacity_J_per_K_mol_atoms": {"50 K": 3.2, "100 K": 6.1, "200 K": 10.4, "298 K": 13.3, "600 K": 17.3, "1000 K": 19.7}, "isochoric_specific_heat_at_298_K_J_per_g_K": 1.05, "mean_on_site_force_constant_N_per_m": {"K": 31, "Zr": 346, "N": 554, "H": 257}, "rms_displacement_along_one_axis_at_298_K_Å": {"K": 0.195, "Zr": 0.115, "N": 0.167, "H": 0.207}, "rms_displacement_along_one_axis_at_0_K_Å": {"K": 0.075, "Zr": 0.042, "N": 0.08, "H": 0.149}, "rms_displacement_by_axis_at_298_K_Å": {"K": {"c": 0.204, "perpendicular to c": 0.19}, "Zr": {"c": 0.117, "perpendicular to c": 0.114}, "N": {"c": 0.172, "perpendicular to c": 0.165}, "H": {"c": 0.214, "perpendicular to c": 0.203}}}, "structure": {"cell": {"a": 6.521, "c": 32.473}, "sites": [["K", "12c", 0, 0, 0.1312], ["Zr", "6a", 0, 0, 0.25], ["N", "36f", 0.0198, 0.4677, 0.377], ["H", "36f", 0.0155, 0.2142, 0.0504], ["H", "36f", 0.0214, 0.4538, 0.6461]], "relaxed_in": "r²SCAN", "starting_structure": "a calculated one from the Materials Project"}, "ground_state": {"method": "r²SCAN", "program": "dft", "energy_above_hull_meV_per_atom": 0, "magnetic_order": "none"}, "notes_on_the_results": {"notes": ["The zone's boundary is listed only where a wave doubles the cell. The softest mode there has 35% of its kinetic energy on N, 33% on K and 27% on Zr, and moves the atoms mostly perpendicular to c."]}, "run_times": {"this_property": ["r²SCAN single point (42 atoms, 32 k-points): 13 s on 4 vCPUs (AMD EPYC).", "r²SCAN single point, 97 runs: from 5 s (42 atoms, 32 k-points) to 19 s (84 atoms, 16 k-points) on 16 vCPUs (AMD EPYC), summing to 23 min.", "r²SCAN DFPT permittivity and Born charges with their ground state (42 atoms, 36 k-points, further k-points of its own for the field's response): 21 s on 16 vCPUs (AMD EPYC).", "phonopy, phonon spectrum and thermal properties from given force constants (42 atoms): 19 s on 4 vCPUs (AMD EPYC).", "phonopy, phonon density of states from given force constants (42 atoms): 10 s on 4 vCPUs (AMD EPYC).", "phonopy, phonon dispersion from given force constants (42 atoms): 3 s on 4 vCPUs (AMD EPYC).", "Together these used 6.2 vCPU-hours."]}}